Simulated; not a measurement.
{"formula": "C12H20MgN2", "space_group": "P-1", "property": "relaxed structure and formation energy", "method": {"name": "r²SCAN+rVV10", "program": "dft", "known_error": "On molecular and organic crystals with hydrogen in our tests, none with a Hubbard U, it put 14 formation energies 0.1 eV per atom below their measured enthalpies, and made volumes 5% too small, on average. Its competing phases and elements may have used any of our builds. Put on one zero, their energies agreed within 0.13 meV per atom in nine of ten, but about one magnetic run in fifty ended in another state."}, "notes": ["The hull is built from a list of measured and predicted phases of these elements, in the same method. Most of those were relaxed by a learned potential and then loosely by DFT, which in a few left the potential's cell as it was.", "The formation energy leaves out zero-point energy, which matters with so much hydrogen.", "The cohesive energy is relative to free atoms, and not to free molecules.", "An organic compound can lie far above the hull and still keep, since its bonds change only over high barriers.", "The groups are judged by their atoms' distances, and leave out bonds to metals.", "A label such as N1 counts that element's sites, in the structure's order.", "Our list of phases has no other structure of this formula, so none was compared."], "caution": "Some of these results are doubtful; see the notes after them.", "values": {"formation_energy_eV_per_atom": -0.127, "energy_above_hull_meV_per_atom": 148, "cohesive_energy_eV_per_atom": 4.43, "band_gap_eV": 1.74, "gap_is_direct": false, "least_direct_gap_eV": 1.76, "density_g_per_cm3": 1.18, "volume_Å3_per_atom": 8.74, "magnetic_order": "none", "covalent_groups_of_non_metals_per_formula_unit": {"C8H11N2": 1, "C4H9": 1}, "dimensions_of_bonding": 0, "is_polar": false, "nearest_neighbours_Å": {"H–C": 1.08, "N–C": 1.3, "C–C": 1.39, "N–Mg": 2.11}, "neighbours": {"N1": "2 C at 1.37 and 1.39 Å (105° apart) and 2 Mg at 2.16 and 2.19 Å", "N2": "2 C at 1.30 and 1.47 Å (117° apart) and 1 Mg at 2.11 Å", "H1, H2, H3, H4, H5, H6, H7, H8, H9, H10, H11, H12, H13, H14, H15, H16, H17, H18, H19 and H20": "1 C at 1.08 to 1.11 Å", "Mg": "3 N (1 at 2.11, 1 at 2.16 and 1 at 2.19 Å) and 1 C at 2.13 Å [MgN₃C, with angles of 82 to 131°; 3 more C at 2.77 to 2.84 Å]", "C1": "3 C (1 at 1.52 and 2 at 1.53 Å) and 1 Mg at 2.13 Å", "C2 and C10": "1 H at 1.08 to 1.09 Å, 1 N at 1.30 to 1.37 Å and 1 C at 1.39 to 1.42 Å (N–C–C 111 to 122°)", "C3, C4, C5, C9 and C11": "3 H at 1.09 to 1.11 Å and 1 C at 1.52 to 1.53 Å", "C6 and C8": "1 H at 1.08 Å and 2 C at 1.39 to 1.40 Å (C–C–C 106 to 107°)", "C7": "1 N at 1.39 Å and 2 C at 1.39 and 1.42 Å", "C12": "1 H at 1.10 Å, 1 N at 1.47 Å and 2 C at 1.52 Å"}, "shortest_distances_of_other_pairs_Å": {"Mg–Mg": 2.97}, "lowest_mixture_of_other_formulas": [{"formula": "CH4", "space_group": "I-43m", "share_of_atoms": 0.714, "formation_energy_eV_per_atom": -0.258, "structure_is_from": "the Materials Project"}, {"formula": "C", "share_of_atoms": 0.171}, {"formula": "MgCN2", "space_group": "R-3m", "share_of_atoms": 0.114, "formation_energy_eV_per_atom": -0.793, "structure_is_from": "the Materials Project"}], "energy_above_that_mixture_meV_per_atom": 148}, "structure": {"cell": {"a": 8.403, "b": 8.74, "c": 9.28, "alpha": 88.78, "beta": 83.84, "gamma": 64.6}, "sites": [["N", "2i", 0.1282, 0.0398, 0.0919], ["N", "2i", 0.3239, 0.838, 0.8461], ["H", "2i", 0.0184, 0.7936, 0.453], ["H", "2i", 0.0412, 0.7609, 0.7587], ["H", "2i", 0.0776, 0.5817, 0.0206], ["H", "2i", 0.0811, 0.4744, 0.6676], ["H", "2i", 0.1628, 0.5784, 0.412], ["H", "2i", 0.1827, 0.4495, 0.1606], ["H", "2i", 0.215, 0.7414, 0.3357], ["H", "2i", 0.2081, 0.357, 0.8055], ["H", "2i", 0.2371, 0.2622, 0.6321], ["H", "2i", 0.2554, 0.602, 0.0908], ["H", "2i", 0.2431, 0.1539, 0.3878], ["H", "2i", 0.2478, 0.8713, 0.567], ["H", "2i", 0.284, 0.5905, 0.6821], ["H", "2i", 0.4047, 0.9517, 0.5905], ["H", "2i", 0.4365, 0.5025, 0.8124], ["H", "2i", 0.4267, 0.2991, 0.2669], ["H", "2i", 0.4685, 0.762, 0.4881], ["H", "2i", 0.5137, 0.8955, 0.2304], ["H", "2i", 0.4594, 0.2566, 0.0346], ["H", "2i", 0.513, 0.4857, 0.626], ["Mg", "2i", 0.0766, 0.0531, 0.8676], ["C", "2i", 0.007, 0.709, 0.2355], ["C", "2i", 0.0904, 0.1396, 0.2142], ["C", "2i", 0.1056, 0.7063, 0.3652], ["C", "2i", 0.137, 0.5802, 0.1205], ["C", "2i", 0.1379, 0.3474, 0.7156], ["C", "2i", 0.2384, 0.0949, 0.2884], ["C", "2i", 0.3076, 0.9301, 0.0883], ["C", "2i", 0.3774, 0.9612, 0.2081], ["C", "2i", 0.3861, 0.8358, 0.5837], ["C", "2i", 0.3999, 0.8272, 0.9627], ["C", "2i", 0.4147, 0.5687, 0.7101], ["C", "2i", 0.4345, 0.7334, 0.7198]], "relaxed_in": "r²SCAN+rVV10", "before_relaxation": {"source": "a measured one from the Crystallography Open Database", "space_group": "P-1", "cell": {"a": 8.53, "b": 8.915, "c": 9.512, "alpha": 88.85, "beta": 82.97, "gamma": 64.67}, "sites": [["N", "2i", 0.1255, 0.0404, 0.0861], ["N", "2i", 0.3196, 0.8445, 0.8427], ["H", "2i", 0.0129, 0.7948, 0.4363], ["H", "2i", 0.0196, 0.7744, 0.7621], ["H", "2i", 0.0825, 0.5788, 0.0441], ["H", "2i", 0.0945, 0.4453, 0.6729], ["H", "2i", 0.1409, 0.6025, 0.4044], ["H", "2i", 0.1762, 0.4705, 0.1711], ["H", "2i", 0.1942, 0.7422, 0.3358], ["H", "2i", 0.1984, 0.3429, 0.7982], ["H", "2i", 0.2283, 0.2537, 0.6466], ["H", "2i", 0.2392, 0.6033, 0.1011], ["H", "2i", 0.2403, 0.1391, 0.3633], ["H", "2i", 0.2606, 0.8638, 0.574], ["H", "2i", 0.2909, 0.601, 0.6935], ["H", "2i", 0.3967, 0.9392, 0.5936], ["H", "2i", 0.4304, 0.5237, 0.8036], ["H", "2i", 0.4456, 0.289, 0.2739], ["H", "2i", 0.4593, 0.7699, 0.5027], ["H", "2i", 0.4863, 0.9005, 0.2186], ["H", "2i", 0.4897, 0.2492, 0.0423], ["H", "2i", 0.4945, 0.503, 0.6368], ["Mg", "2i", 0.0723, 0.0575, 0.869], ["C", "2i", 0.006, 0.7134, 0.236], ["C", "2i", 0.0909, 0.1372, 0.2069], ["C", "2i", 0.0966, 0.7132, 0.3646], ["C", "2i", 0.1379, 0.5794, 0.1284], ["C", "2i", 0.1421, 0.3366, 0.7161], ["C", "2i", 0.2341, 0.0911, 0.2771], ["C", "2i", 0.3027, 0.9308, 0.0813], ["C", "2i", 0.3699, 0.9593, 0.1971], ["C", "2i", 0.3824, 0.8365, 0.5853], ["C", "2i", 0.3928, 0.8306, 0.957], ["C", "2i", 0.4095, 0.5772, 0.7124], ["C", "2i", 0.4294, 0.7389, 0.7173]]}}, "measured": ["Measured at 100 K: a = 8.530 Å, b = 8.915 Å, c = 9.512 Å, α = 88.85°, β = 82.97° and γ = 64.67° (Chemical Communications, 2005; COD 7100279). The relaxed volume is 5.6% smaller. In the measured cell, the relaxed fractional coordinates put every atom but H within 0.14 Å of its measured place, and every H within 0.28 Å. A measured place of H is often rough, above all where it was found with X-rays, which hardly see H and put it too near the atom that it is bonded to."], "notes_on_the_results": {"notes": ["DFT reaches this structure both by itself and after a learned potential has taken the relaxation's first steps. No distortion of lower symmetry was looked for, except any that an order of spins or orbitals brings, so the crystal may be unstable against one.", "Its volume ends 6% smaller than in the measured structure from which it began. The calculation leaves out thermal and zero-point expansion.", "Through its 3 N, Mg shares an edge with 1 Mg. That count leaves out C.", "The strongest bonds, judged by their lengths, form separate Mg₂C₂₄N₄H₄₀ groups, and the shortest contact between those is H–H at 2.23 Å. Between atoms other than H it is C–C at 3.41 Å.", "The formation energy is relative to N₂ molecules, H₂ molecules, hcp Mg and graphite.", "No moments survive from a start with parallel spins.", "The band gap is indirect, from the zone-boundary point k = (0.5, 0.5, 0.5) to the zone-boundary point k = (0, 0.5, −0.5). The least direct gap lies at the zone-boundary point k = (0.5, 0.5, 0.5). Here k is in the reciprocal axes of the conventional cell.", "In our tests on crystals of molecules, so narrow a gap in r²SCAN+rVV10 was typically 25 to 40% narrower than HSE06's, which may itself be too narrow."]}, "run_times": {"relaxation_and_ground_state": ["The learned potential PET-MAD, first guess at the structure, which DFT may not use (70 atoms): 38 s on 4 vCPUs (AMD EPYC).", "r²SCAN+rVV10 single point, 2 runs (70 atoms, spin-polarised): 18 s (18 k-points) and 23 s (3×3×3 k-mesh) on 16 vCPUs (AMD EPYC).", "r²SCAN+rVV10 relaxation, 3 runs (70 atoms): from 26 s (64 k-points, 2 steps) to 29 s (18 k-points, 13 steps) on 16 vCPUs (AMD EPYC), summing to 82 s.", "r²SCAN+rVV10 single point with band energies, 3 runs (70 atoms, 3×3×3 k-mesh): from 14 s (bands at 30 k-points) to 29 s (bands at 106 k-points) on 16 vCPUs (AMD EPYC), summing to 60 s.", "Together these used 51 vCPU-minutes."]}}